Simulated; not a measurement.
{"formula": "CuIrF6", "space_group": "C2/c", "property": "magnetic ordering temperature, exchange couplings and magnons", "method": {"name": "r²SCAN+U (U = 3 eV on Cu) fit to collinear orders' energies, with a classical Monte Carlo", "program": "The DFT code and UppASD 6.0.2", "known_error": "Our tests had too few crystals with such spins to give its error."}, "notes": ["The couplings are from the energies of collinear orders, with the relaxed crystal held. 35 runs were made, in cells of up to 64 atoms. The k-meshes have 24 to 54 points.", "The Curie–Weiss temperature is much rougher than an ordering temperature, and can have the wrong sign where couplings compete.", "With the same couplings, quantum spins S would have mean-field and Curie–Weiss temperatures (S + 1)/S times as large as these classical ones.", "With a U the couplings and magnons may still be too strong. Classical spins order too low, which can hide that in the temperature.", "The values leave out spin–orbit coupling.", "The remaining notes are on the crystal's structure and ground state.", "With spin–orbit coupling a gap in r²SCAN+U is usually too narrow, so it needn't be nearer the real one than the gap without.", "The magnetic orders were compared without spin–orbit coupling, which is strong on Ir, and can change which is lowest.", "r²SCAN+U can choose the wrong magnetic order, or give one to a crystal that really has none.", "Where Cu is beyond divalent, the gap and the moments can be false: r²SCAN with a U gave both to LaCuO₃, whose films are paramagnetic metals (Wang et al., arXiv:2504.07369, 2025).", "With a U, an order of the d orbitals can distort a crystal far more than it really does."], "caution": "The crystal's structure or ground state is in some doubt; see the notes after the results.", "structure": {"cell": {"a": 4.87, "b": 8.566, "c": 9.327, "beta": 93.63}, "sites": [["Cu", "4e", 0, 0.3413, 0.25], ["Ir", "4a", 0, 0, 0], ["F", "8f", 0.1589, 0.1578, 0.1263], ["F", "8f", 0.178, 0.1633, 0.6252], ["F", "8f", 0.1859, 0.493, 0.1147]], "relaxed_in": "r²SCAN+U (U = 3 eV on Cu)", "starting_structure": "a calculated one from the Alexandria database"}, "values": {"neel_temperature_K": null}, "ground_state": {"method": "r²SCAN+U", "program": "dft", "energy_above_hull_meV_per_atom": 0, "magnetic_order": "antiferromagnetic"}, "notes_on_the_results": {"notes": ["Without a U, this fit gave KCuF₃ five times its measured temperature, so with spins on Cu none of the figures below is given as a value.", "They are fitted to E = −Σ J e·e over pairs of unit vectors, so a positive J favours parallel spins. There are 20 couplings, out to 7.5 Å, which take in those of longer bonds. Of the couplings, 7 are too small to tell from none, and taken as none. The fit has no separate term for 3 bonds within that reach, the shortest at 6.26 Å, so their couplings are either missing or taken in by others. The fit misses the energies by 0.02 meV per spin, where those energies span 9.0 meV per spin. The spins are Cu 1.0 and Ir 1.0 μB, by the orders' net moments.", "The chief couplings in meV, each with the first atom's number of such neighbours and how their spins lie: Cu–Ir +2.24 (2 at 3.54 Å, parallel), +1.69 (2 at 3.74 Å, parallel), −0.49 (2 at 3.74 Å, opposed), −0.08 (2 at 6.02 Å, opposed); Ir–Ir −0.78 (2 at 4.66 Å, parallel), +0.04 (2 at 4.87 Å, parallel), +0.09 (2 at 4.93 Å, opposed), +0.03 (4 at 6.68 Å, opposed); Cu–Cu +0.15 (2 at 4.87 Å, parallel), −0.03 (2 at 5.36 Å, opposed), +0.15 (2 at 5.40 Å, parallel), +1.22 (2 at 7.07 Å, parallel), +0.08 (2 at 7.48 Å, parallel).", "All of one atom's couplings add up to: Cu +12.2, Ir +7.20 meV. In such a sum each counts as positive where it favours this order. In the model, parallel spins lie 1.0 meV per spin above this order, with the structure held.", "In the model this order is stable against every small turn, so no spiral, canting or other order lies lower.", "In a classical Monte Carlo (UppASD) it orders at 27 K, against 39 K in mean field. The Curie–Weiss temperature is +30 K for these classical spins.", "Magnons, by UppASD's linear spin-wave theory without anisotropy: their band is 34 meV wide, and long waves travel at 3.1 km/s in the fastest direction and 1.4 in the slowest.", "The remaining notes are on the crystal's structure and ground state.", "The crystal's relaxation began in space group P-31c with 16 atoms in the primitive cell, and didn't keep that symmetry.", "The ground state's band edges weren't searched for again with spin–orbit coupling, so its gap with that may be too wide.", "The crystal has moments on Ir, which has no U, and in our tests on such compounds the gap in r²SCAN+U was typically a third of HSE06's."]}, "run_times": {"this_property": ["r²SCAN+U single point, 35 runs (spin-polarised): from 11 s (32 atoms, 54 k-points) to 2.4 min (64 atoms, 36 k-points) on 16 vCPUs, summing to 31 min.", "UppASD, classical Heisenberg Monte Carlo temperature scan with the model's ground state and spin waves (8 spins and 72 couplings per cell, supercells of some thousands of spins): 18 s on 16 vCPUs (AMD EPYC).", "Together these used 8.2 vCPU-hours."]}}